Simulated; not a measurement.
{"material": "amorphous In₉₀Mg₁₀ oxide", "nominal_atomic_percent": {"In": 36.73, "Mg": 4.08, "O": 59.18}, "how_its_cells_were_made": "The learned potential PET-MAD-S 1.6 cooled 6 melts of about 98 atoms (starting temperature 3200 to 3400 K) at 69 to 75 K/ps, with its pressure corrected to DFT's, to 45% of their starting temperature, and then to 300 K in a few ps. VASP, in r²SCAN+rVV10 without spin, then relaxed each glass's atoms and volume at 0 K. Springs kept the hot anions from pairing. So fast a quench leaves more disorder than a real glass has, and the composition may really crystallise or unmix.", "cell": "Number 6 of 6. One cell's values scatter about the glass's.", "atoms_in_the_cell": {"In": 36, "Mg": 4, "O": 58}, "structure": {"method": "A learned potential's quench, last relaxed in r²SCAN+rVV10 by our DFT code.", "cubic_cell_side_angstrom": 10.97, "positions_angstrom": {"In": [[10.0, 4.07, 10.03], [4.16, 3.21, 7.01], [5.71, 0.65, 5.77], [2.49, 5.63, 4.88], [6.41, 8.84, 7.81], [2.35, 9.54, 5.01], [2.4, 3.46, 10.03], [5.23, 0.62, 9.43], [10.04, 4.74, 4.76], [7.86, 7.77, 2.43], [0.68, 3.41, 7.21], [8.62, 0.65, 7.48], [8.01, 1.57, 10.39], [5.53, 2.49, 3.19], [5.01, 5.66, 1.94], [4.3, 8.46, 10.46], [0.0, 1.36, 4.72], [10.73, 5.59, 1.9], [9.31, 6.55, 7.39], [5.3, 8.39, 4.53], [2.46, 0.35, 7.51], [8.0, 3.98, 1.73], [7.55, 3.6, 7.67], [6.59, 5.49, 5.06], [10.64, 9.3, 7.24], [2.99, 0.44, 0.95], [6.56, 10.92, 1.78], [7.49, 6.41, 10.24], [10.61, 10.29, 1.92], [8.71, 9.42, 10.17], [1.51, 6.35, 8.04], [4.66, 6.15, 7.88], [2.5, 7.99, 2.22], [1.02, 8.08, 10.47], [2.49, 3.59, 2.12], [8.34, 10.51, 4.37]], "Mg": [[10.51, 7.78, 4.08], [10.76, 2.34, 1.9], [5.33, 3.33, 10.86], [2.79, 2.16, 4.5]], "O": [[4.34, 10.11, 5.17], [9.78, 3.88, 2.85], [7.27, 1.9, 6.54], [5.76, 4.59, 6.81], [9.2, 6.44, 3.26], [6.47, 2.2, 1.24], [7.16, 10.11, 6.24], [1.17, 2.74, 3.5], [4.36, 7.51, 1.36], [5.87, 7.34, 6.31], [9.16, 2.47, 8.69], [3.79, 4.36, 8.71], [8.17, 7.98, 8.6], [0.9, 3.74, 0.73], [0.82, 4.55, 9.07], [3.8, 4.29, 0.67], [9.9, 7.93, 5.92], [9.86, 10.9, 5.88], [4.65, 9.66, 8.71], [5.68, 7.15, 9.33], [8.46, 5.15, 8.81], [4.39, 1.16, 7.51], [2.4, 3.68, 5.92], [1.89, 0.68, 5.43], [9.23, 5.53, 0.42], [2.5, 9.37, 0.5], [4.65, 2.35, 5.1], [6.15, 6.76, 3.48], [10.38, 8.95, 0.36], [8.37, 10.91, 0.72], [3.03, 6.48, 6.66], [5.0, 10.54, 0.45], [6.62, 4.21, 3.34], [1.24, 6.77, 1.15], [3.62, 1.75, 2.59], [3.69, 4.78, 3.4], [3.26, 7.71, 4.18], [10.22, 2.89, 5.85], [10.92, 7.58, 8.64], [9.27, 2.74, 0.52], [0.97, 0.79, 1.28], [0.69, 5.98, 3.92], [6.73, 0.86, 3.78], [6.49, 4.98, 0.55], [3.7, 1.8, 10.45], [2.71, 7.3, 9.48], [6.38, 2.57, 9.38], [8.36, 5.12, 6.02], [9.77, 0.87, 3.13], [7.47, 8.11, 0.45], [0.1, 5.43, 6.66], [1.06, 9.15, 3.39], [1.68, 2.03, 8.39], [6.67, 9.35, 3.21], [9.91, 10.49, 8.72], [9.34, 9.12, 3.18], [7.24, 10.84, 9.1], [1.76, 9.45, 7.05]]}}, "density": {"method": "The volume that VASP's r²SCAN+rVV10 gave after the learned potential's quench.", "known_error": "It was 4% from the measured density (root mean square) in 45 oxide glasses and dense films.", "g_per_cm3": 6.49}, "thermal_conductivity": {"method": "Calculated by the harmonic theory of Allen and Feldman, in r²SCAN+rVV10 without spin, by our plane-wave PAW DFT code. That relaxed the cell's atoms again at its volume, to 0.003 eV/Å, and found its force constants by perturbation theory, at 500 eV and Γ. They were interpolated to 4×4×4 wavevectors, with the long-ranged forces of the Born charges. A mode's diffusivity sums its couplings to the others by the heat flux, and we gave that sum's delta function a Gaussian's standard deviation of 1.1 meV, which is four spacings of the lower half of the modes. The modes have Bose–Einstein statistics, and the structure is frozen at every temperature. Anharmonicity, the long free paths of sound waves, any electrons' heat and a film's interfaces are left out.", "known_error": "It usually reads low, and it failed its check on films. For about 55 bulk oxide glasses at room temperature, it gave a median 0.8 of the measured value, and 0.65 to 1.1 for eight in ten. About a quarter of those were measured as diffusivities, which we multiplied by our own heat capacities. For 19 oxide and nitride films the median was 0.8 too, but that range was 0.5 to 1.6, and it predicted the changes between one laboratory's films no better than assuming none. In–Zn and In–Ga–Zn oxides read 0.45 to 0.75, and no oxide of Hf or Zr could be checked. Other temperatures are nearly unchecked, and the cold values can be much lower still, as Si₃N₄'s was at 100 K.", "at_300_k_w_per_m_k": 0.77, "along_x_y_and_z_at_300_k_w_per_m_k": [0.749, 0.744, 0.818], "by_temperature_w_per_m_k": {"100 K": 0.428, "150 K": 0.562, "200 K": 0.658, "250 K": 0.724, "300 K": 0.77, "400 K": 0.826, "500 K": 0.856, "600 K": 0.873}}, "dielectric_response": {"method": "Perturbation theory in r²SCAN+rVV10 by our DFT code, on a shifted 2×2×2 mesh, with the ions' part from the harmonic modes at Γ. One soft mode can dominate that part in a cell.", "known_error": "These weren't themselves checked against measurements. In 356 oxide cells both constants were a median 2% above those of a method in VASP, whose static constant erred by about 25% against measured oxides. That one was 1.6 to 1.8 times too high for five of nine films with much La or Zr, and only 0.4 to 0.6 of the four highest measured constants, those of Nb₂O₅, SrTa₂O₆, LaLuO₃ and a bismuth borate.", "electronic_dielectric_constant": 4.35, "static_dielectric_constant": 14.6, "mean_born_charges_e": {"In": 3.2, "Mg": 2.01, "O": -2.13}}, "run_times": ["r²SCAN+rVV10 relaxation, perturbation theory with a field and Allen–Feldman sums in our DFT code (98 atoms): 699 s on 16 vCPUs (AMD EPYC)."]}